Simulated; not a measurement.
{"formula": "TaNi9Si2", "space_group": "P4/mmm", "property": "relaxed structure and formation energy", "method": {"name": "r²SCAN", "program": "dft", "known_error": "On alloys and other crystals with few anions or none in our tests, it missed measured formation enthalpies by 0.05 eV per atom and volumes by 1.5% on average. Its competing phases and elements may have used any of our builds. Put on one zero, their energies agreed within 0.13 meV per atom in nine of ten, but about one magnetic run in fifty ended in another state."}, "notes": ["A learned potential took the relaxation's first steps, and DFT finished it. No distortion of lower symmetry was looked for, except any that an order of spins or orbitals brings, so the crystal may be unstable against one.", "The values with spin–orbit coupling rest on a further run, with no atom moved. All the others leave it out.", "The hull is built from a list of measured and predicted phases of these elements, in the same method. Most of those were relaxed by a learned potential and then loosely by DFT, which in a few left the potential's cell as it was.", "In our tests the cohesive energies of 22 transition metals missed by 0.4 eV per atom on average, and a compound carries its elements' errors in proportion.", "The states at the Fermi level are averaged over about 0.1 eV.", "A label such as Ni1 counts that element's sites, in the structure's order.", "The formation energy is relative to bcc Ta, ferromagnetic fcc Ni and diamond Si.", "Our list of phases has no other structure of this formula, so none was compared."], "values": {"formation_energy_eV_per_atom": -0.391, "energy_above_hull_meV_per_atom": 14, "cohesive_energy_eV_per_atom": 5.32, "band_gap_eV": 0.0, "states_at_fermi_level_per_eV_per_atom": 0.3, "unenhanced_sommerfeld_coefficient_mJ_per_K2_per_mol_of_atoms": 0.72, "density_g_per_cm3": 9.67, "volume_Å3_per_atom": 10.95, "magnetic_order": "none", "formation_energy_with_spin_orbit_eV_per_atom": -0.393, "band_gap_with_spin_orbit_eV": 0.0, "states_at_fermi_level_with_spin_orbit_per_eV_per_atom": 0.3, "dimensions_of_bonding": 3, "is_polar": false, "nearest_neighbours_Å": {"Ni–Si": 2.43, "Ni–Ni": 2.45, "Ta–Ni": 2.5}, "neighbours": {"Ta": "12 Ni (4 at 2.50 and 8 at 2.55 Å) [cuboctahedron]", "Ni1": "4 Ta at 2.50 Å and 8 Ni at 2.55 Å [cuboctahedron]", "Ni2": "4 Si at 2.43 Å and 8 Ni (4 at 2.45 and 4 at 2.50 Å) [cuboctahedron]", "Ni3": "8 Ni at 2.45 Å and 4 Si at 2.50 Å [cuboctahedron]", "Ni4": "8 Ni (2 at 2.45, 4 at 2.50 and 2 at 2.55 Å), 2 Si at 2.48 Å and 2 Ta at 2.55 Å [cuboctahedron]", "Si": "12 Ni (4 at 2.43, 4 at 2.48 and 4 at 2.50 Å) [cuboctahedron]"}, "shortest_distances_of_other_pairs_Å": {"Si–Si": 3.33, "Ta–Ta": 3.54, "Ta–Si": 3.57}, "lowest_mixture_of_other_formulas": [{"formula": "Ni3Si", "space_group": "Pm-3m", "share_of_atoms": 0.667, "formation_energy_eV_per_atom": -0.437, "structure_is_from": "the Materials Project"}, {"formula": "TaNi3", "space_group": "I4/mmm", "share_of_atoms": 0.333, "formation_energy_eV_per_atom": -0.341, "structure_is_from": "the Materials Project"}], "energy_above_that_mixture_meV_per_atom": 14}, "structure": {"cell": {"a": 3.542, "c": 10.473}, "sites": [["Ta", "1a", 0, 0, 0], ["Ni", "1c", 0.5, 0.5, 0], ["Ni", "2e", 0, 0.5, 0.5], ["Ni", "2h", 0.5, 0.5, 0.3379], ["Ni", "4i", 0, 0.5, 0.1757], ["Si", "2g", 0, 0, 0.3409]], "relaxed_in": "r²SCAN", "before_relaxation": {"source": "a calculated one from the Alexandria database", "space_group": "P4/mmm", "cell": {"a": 3.579, "c": 10.614}, "sites": [["Ta", "1a", 0, 0, 0], ["Ni", "1c", 0.5, 0.5, 0], ["Ni", "2e", 0, 0.5, 0.5], ["Ni", "2h", 0.5, 0.5, 0.3375], ["Ni", "4i", 0, 0.5, 0.1752], ["Si", "2g", 0, 0, 0.3414]]}}, "notes_on_the_results": {"notes": ["The relaxed crystal is itself among the listed phases, one from Alexandria.", "No lower state came from starting with parallel or opposed spins."]}, "run_times": {"relaxation_and_ground_state": ["The learned potential PET-OMat, first guess at the structure, which DFT may not use (12 atoms): 11 s on 4 vCPUs (AMD EPYC).", "r²SCAN single point, 9 runs (12 atoms): from 12 s (256 k-points, light settings) to 34 s (256 k-points, spin-polarised, light settings) on 4 vCPUs (AMD EPYC), summing to 3.0 min.", "r²SCAN single point, 2 runs (24 atoms, 128 k-points, spin-polarised, light settings): 14 to 25 s each on 16 vCPUs (AMD EPYC).", "r²SCAN relaxation (12 atoms, 288 k-points, 5 steps): 12 s on 16 vCPUs (AMD EPYC).", "r²SCAN single point with band energies (12 atoms, 324 k-points, bands at 164 k-points): 10 s on 16 vCPUs (AMD EPYC).", "r²SCAN single point with density of states (12 atoms, 128 k-points, 1,024-point k-mesh for the density of states): 20 s on 4 vCPUs (AMD EPYC).", "r²SCAN+SOC single point with density of states (12 atoms, 128 k-points, 1,024-point k-mesh for the density of states): 25 s on 16 vCPUs (AMD EPYC).", "Together these used 37 vCPU-minutes."]}}